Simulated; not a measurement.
{"formula": "NaBr·2H2O", "space_group": "P2_1/c", "property": "surface energy and band edges", "of": {"face": "(1 0 0)", "termination": "2 H, with Br at 0.42 Å beneath it as cut"}, "method": {"name": "r²SCAN+rVV10 on a slab, with HSE06 for the band edges that are marked so", "program": "dft", "known_error": "In our tests on ten faces, ionisation energies were on average 0.4 eV off in HSE06 and 0.8 in r²SCAN, and up to 1.1 and 1.7 too low (MgO), and seven faces' affinities 0.3 and 0.4 eV off on average, and up to 0.9 and 1.2; the surface energy is untested."}, "notes": ["The band edges are the crystal's own, and leave out the face's states in the gap.", "Layers, chains or molecules can stay where the learned potential left them, with forces under the limit, so the outer atoms' moves are unsure.", "The slab is bare and stoichiometric. A learned potential (PET-OMat) chose its cut and starting positions, from which r²SCAN+rVV10 relaxed it, with its middle held. A reconstruction may have been missed.", "The remaining notes are on the crystal's structure and ground state.", "The gap in r²SCAN+rVV10 is typically 20 to 30% too narrow, by our tests."], "structure": {"cell": {"a": 6.553, "b": 10.271, "c": 6.637, "beta": 115.31}, "sites": [["Na", "4e", 0.0099, 0.1674, 0.4533], ["O", "4e", 0.2073, 0.6851, 0.8303], ["O", "4e", 0.2211, 0.0115, 0.7234], ["H", "4e", 0.2183, 0.5969, 0.7807], ["H", "4e", 0.2434, 0.0405, 0.8714], ["H", "4e", 0.3609, 0.7036, 0.9373], ["H", "4e", 0.3707, 0.5135, 0.2392], ["Br", "4e", 0.2948, 0.1195, 0.2182]], "relaxed_in": "r²SCAN+rVV10", "starting_structure": "a calculated one from the Materials Project", "slab": {"atoms": 96, "thickness_A": 17.8, "surface_cell": {"a": 6.64, "b": 10.27, "gamma": 90.0}}}, "values": {"surface_energy_J_per_m2": 0.24, "ionisation_energy_eV": 6.6, "electron_affinity_eV": 1.65, "ionisation_energy_hse06_eV": 7.07, "electron_affinity_hse06_eV": 1.33, "gap_at_face_eV": 4.63, "filled_surface_states_above_valence_top_eV": 0.33, "tensile_surface_stress_averaged_over_directions_N_per_m": 0.3, "outer_atoms_move_out_from_slab_middle_A": {"H": 0.01}}, "ground_state": {"method": "r²SCAN+rVV10", "program": "dft", "energy_above_hull_meV_per_atom": 0, "magnetic_order": "none"}, "notes_on_the_results": {"notes": ["The cut breaks only long contacts and hydrogen bonds, 5.9 H–Br (2.35 Å) and 5.9 H···Br (2.58 Å) per nm², for the two new faces together."]}, "run_times": {"this_property": ["The learned potential PET-OMat, first guess at the structure, which DFT may not use (32 atoms): 13 s on 4 vCPUs (AMD EPYC).", "The learned potential PET-OMat, screening and relaxations of candidate slabs, 5 runs: from 5.6 min (at most 128 atoms, 1 face) to 21 min (at most 128 atoms, 12 faces) on 16 vCPUs (AMD EPYC), summing to 51 min.", "r²SCAN+rVV10 relaxation in a fixed cell, 10 runs (cell with vacuum): from 19 s (64 atoms, 6 k-points, 7 steps) to 72 s (96 atoms, 6 k-points, 9 steps) on 16 vCPUs (AMD EPYC), summing to 6.1 min.", "r²SCAN+rVV10 single point, 18 runs: from 8 s (32 atoms, 48 k-points) to 43 s (96 atoms, 8 k-points, cell with vacuum) on 16 vCPUs, summing to 5.9 min.", "r²SCAN+rVV10 single point with band energies, 5 runs (96 atoms, cell with vacuum): from 42 s (8 k-points, bands at 17 k-points) to 58 s (16 k-points, bands at 20 k-points) on 16 vCPUs (AMD EPYC), summing to 4.0 min.", "r²SCAN+rVV10 single point with band energies, 2 runs (32 atoms, bands at 1 k-point): 8 s (20 k-points) and 13 s (18 k-points) on 4 vCPUs (AMD EPYC).", "HSE06 single point with band energies (32 atoms, 20 k-points, bands at 2 k-points): 23 s on 16 vCPUs (AMD EPYC).", "HSE06 single point, 5 runs (64 atoms, 4 k-points, cell with vacuum): 32 to 51 s each on 16 vCPUs (AMD EPYC), summing to 3.5 min.", "Together these used 19 vCPU-hours.", "These runs were for 5 cuts of its faces together."]}}